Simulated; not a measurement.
{"formula": "C3H12NNaO8P2", "space_group": "P-1", "property": "surface energy and band edges", "of": {"face": "(0 0 1)", "termination": "H, with O (out of HO) at 0.65 Å, H (out of HO) at 1.16 Å, HO at 1.41 Å and 2 H at 1.89 Å beneath it as cut"}, "method": {"name": "r²SCAN+rVV10 on a slab, with HSE06 for the band edges that are marked so", "program": "dft", "known_error": "In our tests on ten faces, ionisation energies were on average 0.4 eV off in HSE06 and 0.8 in r²SCAN, and up to 1.1 and 1.7 too low (MgO), and seven faces' affinities 0.3 and 0.4 eV off on average, and up to 0.9 and 1.2; the surface energy is untested."}, "notes": ["Layers, chains or molecules can stay where the learned potential left them, with forces under the limit, so the outer atoms' moves are unsure.", "The cut isn't flat, but goes round some atoms.", "The cut breaks only hydrogen bonds, 7.6 H···O (1.78 to 1.88 Å) per nm², for the two new faces together.", "The slab is bare and stoichiometric. A learned potential (PET-OMat) chose its cut and starting positions, from which r²SCAN+rVV10 relaxed it, with its middle held. A reconstruction may have been missed.", "The remaining notes are on the crystal's structure and ground state.", "The gap in r²SCAN+rVV10 is typically 20 to 30% too narrow, by our tests."], "caution": "Some of these results are doubtful; see the notes after them.", "structure": {"cell": {"a": 5.827, "b": 9.062, "c": 9.229, "alpha": 85.86, "beta": 77.03, "gamma": 87.71}, "sites": [["Na", "2i", 0.2012, 0.3996, 0.3808], ["C", "2i", 0.1155, 0.0143, 0.8091], ["C", "2i", 0.1696, 0.9446, 0.6597], ["C", "2i", 0.3363, 0.8088, 0.6459], ["P", "2i", 0.2363, 0.6614, 0.7929], ["P", "2i", 0.3518, 0.744, 0.457], ["O", "2i", 0.0177, 0.3701, 0.1955], ["O", "2i", 0.1587, 0.6387, 0.4594], ["O", "2i", 0.261, 0.7279, 0.942], ["O", "2i", 0.3567, 0.8772, 0.3472], ["O", "2i", 0.3603, 0.2997, 0.9727], ["O", "2i", 0.3962, 0.3389, 0.5783], ["O", "2i", 0.4133, 0.5331, 0.7595], ["O", "2i", 0.4305, 0.1597, 0.3411], ["N", "2i", 0.0133, 0.1656, 0.7876], ["H", "2i", -0.0154, 0.9519, 0.8908], ["H", "2i", 0.0045, 0.9144, 0.6333], ["H", "2i", 0.0432, 0.785, 0.113], ["H", "2i", 0.1352, 0.2316, 0.7167], ["H", "2i", 0.1321, 0.8414, 0.2604], ["H", "2i", 0.2483, 0.0284, 0.5735], ["H", "2i", 0.2291, 0.3285, 0.0559], ["H", "2i", 0.2725, 0.0255, 0.8525], ["H", "2i", 0.3809, 0.3856, 0.9002], ["H", "2i", 0.4251, 0.7161, 0.9705], ["H", "2i", 0.3958, 0.4235, 0.6462], ["H", "2i", 0.4124, 0.0509, 0.3424]], "relaxed_in": "r²SCAN+rVV10", "starting_structure": "a measured one from the Crystallography Open Database", "slab": {"atoms": 162, "thickness_A": 26.9, "surface_cell": {"a": 5.83, "b": 9.06, "gamma": 87.7}}}, "values": {"surface_energy_J_per_m2": 0.26, "ionisation_energy_eV": 5.47, "electron_affinity_eV": -0.01, "ionisation_energy_hse06_eV": 6.21, "electron_affinity_hse06_eV": -0.47, "tensile_surface_stress_averaged_over_directions_N_per_m": 0.0, "outer_atoms_move_out_from_slab_middle_A": {"H": -0.16}}, "ground_state": {"method": "r²SCAN+rVV10", "program": "dft", "energy_above_hull_meV_per_atom": 109, "magnetic_order": "none"}, "notes_on_the_results": {"notes": ["Relaxing moves H atoms by up to 1.3 Å, so the values are of a face that has rearranged, and may no longer end as it was cut."]}, "run_times": {"this_property": ["The learned potential PET-OMat, first guess at the structure, which DFT may not use (54 atoms): 23 s on 4 vCPUs (AMD EPYC).", "The learned potential PET-OMat, screening and relaxations of candidate slabs, 4 runs: from 5.5 min (at most 128 atoms, 1 face) to 19 min (at most 200 atoms, 6 faces) on 16 vCPUs, summing to 41 min.", "r²SCAN+rVV10 relaxation in a fixed cell, 6 runs (cell with vacuum): from 40 s (108 atoms, 6 k-points, 9 steps) to 85 s (108 atoms, 4 k-points, 16 steps) on 16 vCPUs (AMD EPYC), summing to 5.4 min.", "r²SCAN+rVV10 single point, 12 runs: from 8 s (54 atoms, 36 k-points) to 73 s (162 atoms, 12 k-points, cell with vacuum) on 16 vCPUs (AMD EPYC), summing to 5.9 min.", "r²SCAN+rVV10 single point with band energies, 5 runs: from 8 s (54 atoms, 18 k-points, bands at 1 k-point) to 1.9 min (162 atoms, 9 k-points, bands at 14 k-points, cell with vacuum) on 16 vCPUs (AMD EPYC), summing to 4.8 min.", "HSE06 single point, 4 runs: from 19 s (54 atoms, 12 k-points) to 99 s (108 atoms, 6 k-points, cell with vacuum) on 16 vCPUs (AMD EPYC), summing to 4.7 min.", "Together these used 17 vCPU-hours.", "These runs were for 3 cuts of its faces together."]}}